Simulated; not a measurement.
{"formula": "YPt3Cu2", "space_group": "P6/mmm", "property": "relaxed structure and formation energy", "method": {"name": "r²SCAN", "program": "our DFT code", "known_error": "On alloys and other crystals with few anions or none in our tests, it missed measured formation enthalpies by 0.05 eV per atom and volumes by 1.5% on average. Its competing phases and elements may have used any of our builds. Put on one zero, their energies agreed within 0.13 meV per atom in nine of ten, but about one magnetic run in fifty ended in another state."}, "notes": ["A learned potential took the relaxation's first steps, and DFT finished it. No distortion of lower symmetry was looked for, except any that an order of spins or orbitals brings, so the crystal may be unstable against one.", "The values with spin–orbit coupling rest on a further run, with no atom moved. All the others leave it out. In our tests on six compounds, our DFT code and VASP differed by 0.01 eV per atom on average in the coupling's effect on the formation energy.", "The hull is built from a list of measured and predicted phases of these elements, in the same method. Most of those were relaxed by a learned potential and then loosely by DFT, which in a few left the potential's cell as it was.", "In our tests the cohesive energies of 22 transition metals missed by 0.4 eV per atom on average, and a compound carries its elements' errors in proportion.", "The states at the Fermi level are averaged over about 0.1 eV.", "The formation energy is relative to hcp Y (ferromagnetic in r²SCAN, unlike the real metal; the moments lower that metal by about 40 meV per Y atom), fcc Pt and fcc Cu.", "Our list of phases has no other structure of this formula, so none was compared."], "structure": {"cell": {"a": 5.348, "c": 4.05}, "sites": [["Y", "1a", 0, 0, 0], ["Pt", "3g", 0.5, 0, 0.5], ["Cu", "2c", "1/3", "2/3", 0]], "relaxed_in": "r²SCAN", "before_relaxation": {"source": "a calculated one from the Open Quantum Materials Database", "space_group": "P6/mmm", "cell": {"a": 5.367, "c": 4.104}, "sites": [["Y", "1a", 0, 0, 0], ["Pt", "3g", 0.5, 0, 0.5], ["Cu", "2c", "1/3", "2/3", 0]]}}, "values": {"formation_energy_eV_per_atom": -0.657, "energy_above_hull_meV_per_atom": 54, "cohesive_energy_eV_per_atom": 5.48, "band_gap_eV": 0.0, "states_at_fermi_level_per_eV_per_atom": 0.49, "unenhanced_sommerfeld_coefficient_mJ_per_K2_per_mol_of_atoms": 1.15, "density_g_per_cm3": 13.26, "volume_Å3_per_atom": 16.72, "magnetic_order": "none", "formation_energy_with_spin_orbit_eV_per_atom": -0.645, "band_gap_with_spin_orbit_eV": 0.0, "states_at_fermi_level_with_spin_orbit_per_eV_per_atom": 0.51, "dimensions_of_bonding": 3, "is_polar": false, "nearest_neighbours_Å": {"Pt–Cu": 2.55, "Y–Cu": 3.09}, "neighbours": {"Y": "6 Cu at 3.09 Å and 12 Pt at 3.35 Å", "Pt": "4 Cu at 2.55 Å, 4 Pt at 2.67 Å and 4 Y at 3.35 Å [icosahedron]", "Cu": "6 Pt at 2.55 Å, 3 Y at 3.09 Å and 3 Cu at 3.09 Å"}, "lowest_mixture_of_other_formulas": [{"formula": "YPt3", "space_group": "Pm-3m", "share_of_atoms": 0.476, "formation_energy_eV_per_atom": -1.057, "structure_is_from": "the Materials Project"}, {"formula": "PtCu7", "space_group": "Fm-3m", "share_of_atoms": 0.381, "formation_energy_eV_per_atom": -0.088, "structure_is_from": "Alexandria"}, {"formula": "YPt2", "space_group": "Cmcm", "share_of_atoms": 0.143, "formation_energy_eV_per_atom": -1.216, "structure_is_from": "our own calculations"}], "energy_above_that_mixture_meV_per_atom": 54}, "notes_on_the_results": {"notes": ["The YPt₂ in the mixture lies 45 meV per atom below a measured form, which is in space group Fd-3m (COD 2310882).", "No lower state came from starting with parallel spins."]}, "run_times": {"relaxation_and_ground_state": ["The learned potential PET-MAD, first guess at the structure, which DFT may not use (6 atoms): 10 s on 4 vCPUs (Intel Xeon).", "Our DFT code, r²SCAN single point, 5 runs (6 atoms): from 5 s (150 k-points, spin-polarised) to 11 s (972 k-points) on 4 vCPUs, summing to 39 s.", "Our DFT code, r²SCAN relaxation, 2 runs (6 atoms, 4 steps): 10 s (441 k-points) and 14 s (972 k-points) on 4 vCPUs.", "Our DFT code, r²SCAN single point with band energies (6 atoms, 640 k-points, bands at 171 k-points): 8 s on 4 vCPUs (AMD EPYC).", "Our DFT code, r²SCAN single point with density of states (6 atoms, 252 k-points, 2,016-point k-mesh for the density of states): 10 s on 4 vCPUs (Intel Xeon).", "Our DFT code, r²SCAN+SOC single point with density of states (6 atoms, 252 k-points, 2,016-point k-mesh for the density of states): 11 s on 16 vCPUs (AMD EPYC).", "Together these used 9.0 vCPU-minutes."]}}